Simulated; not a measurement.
{"formula": "Ta4MoFe3", "space_group": "Pmmm", "property": "electric field gradients and quadrupole couplings", "method": {"name": "r²SCAN", "program": "dft", "known_error": "In our tests on 74 crystals, none a known magnet or with a U, 83 quadrupole couplings lay typically 10% from the measured ones, but small ones can be far off, and in four salts with nearly degenerate d orbitals Fe's Mössbauer splittings were mostly 1.6 to 3 times too large."}, "notes": ["The gradients are for atoms at rest. Vzz is the tensor's principal value of largest size. A coupling is the size of eQVzz/h, for the isotope's tabulated quadrupole moment Q (Stone, IAEA, INDC(NDS)-0833, 2021). A site's number counts its element's sites in the structure's order.", "Spin–orbit coupling is left out, which can move the gradients at and beside Ta. In our tests it moved some heavy elements' by next to nothing, and Bi's in Bi₂Se₃ by over half.", "The gradients are those of the magnetic state, whose order, uneven filling of the orbitals or slight distortion can give a site a gradient or an asymmetry that the structure's symmetry forbids. Where it makes a site's atoms differ, the largest is given. An NQR line leaves out the hyperfine field of that order, which would split it.", "The remaining notes are on the crystal's structure and ground state.", "r²SCAN puts the magnetic metals Cr, Fe and Co too low in energy beside many of their compounds, so one that has been made can seem unstable, most of all where that element is among its competing phases.", "r²SCAN can give a metal moments that are too large, or that the real one lacks, and can choose the wrong order."], "caution": "Some of these results are doubtful; see the notes after them.", "values": {"sites": {"Ta1": {"Vzz_1e21_V_per_m2": -4.4, "asymmetry": 0.93, "isotope": "181Ta", "quadrupole_coupling_size_MHz": 337, "highest_NQR_line_MHz": 65.5}, "Ta2": {"Vzz_1e21_V_per_m2": 5.77, "asymmetry": 0.21, "isotope": "181Ta", "quadrupole_coupling_size_MHz": 443, "highest_NQR_line_MHz": 94.4}, "Ta3": {"Vzz_1e21_V_per_m2": 3.72, "asymmetry": 0.32, "isotope": "181Ta", "quadrupole_coupling_size_MHz": 285, "highest_NQR_line_MHz": 60.5}, "Mo": {"Vzz_1e21_V_per_m2": -6.3, "asymmetry": 0.6, "Vzz_axis": "along a", "isotope": "95Mo", "quadrupole_coupling_size_MHz": 3.35, "highest_NQR_line_MHz": 0.947}, "Fe1": {"Vzz_1e21_V_per_m2": 1.2, "asymmetry": 0.75}, "Fe2": {"Vzz_1e21_V_per_m2": 1.43, "asymmetry": 0.42}}}, "structure": {"cell": {"a": 3.134, "b": 4.379, "c": 8.705}, "sites": [["Ta", "1a", 0, 0, 0], ["Ta", "1c", 0, 0, 0.5], ["Ta", "2r", 0, 0.5, 0.2561], ["Mo", "1f", 0.5, 0.5, 0], ["Fe", "1h", 0.5, 0.5, 0.5], ["Fe", "2s", 0.5, 0, 0.2567]], "relaxed_in": "r²SCAN", "starting_structure": "a calculated one from the Alexandria database"}, "ground_state": {"method": "r²SCAN", "program": "dft", "energy_above_hull_meV_per_atom": 60, "magnetic_order": "antiferromagnetic"}, "notes_on_the_results": {"notes": ["By Löwdin's projections, Mo's d orbitals hold 5.55 electrons, and dxy + dx²−y² − (dxz + dyz)/2 − dz² is −0.03, with z along the axis of Vzz. These counts move charge from anions to cations, so they compare only between sites with like neighbours, and to about 0.03 electron. A positive imbalance makes Vzz more positive, but uneven p orbitals, which aren't counted, often outweigh it.", "At Ta1, Ta2, Ta3, Fe1 and Fe2, a coarser mesh of k-points may change the gradient by up to a quarter, or by 0.04 × 10²¹ V/m² where it is small.", "Where the asymmetry is near 1, Vzz's sign and axis say little.", "The remaining notes are on the crystal's structure and ground state.", "In its magnetic order, a distortion strains the crystal by up to 0.8% and shifts atoms by up to 0.04 Å, which is averaged out in the structure that is given."]}, "run_times": {"this_property": ["r²SCAN single point with electric field gradients, 2 runs (16 atoms, spin-polarised): 91 s (352 k-points) and 3.3 min (792 k-points) on 16 vCPUs (AMD EPYC).", "r²SCAN single point (16 atoms, 352 k-points, spin-polarised): 2.0 min on 16 vCPUs (AMD EPYC).", "Together these used 1.8 vCPU-hours."]}}